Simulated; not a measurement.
{"formula": "Li3NpV2Se6", "space_group": "P-1", "property": "relaxed structure and formation energy", "method": {"name": "r²SCAN", "program": "dft", "known_error": "On compounds of Pa to Cm in our tests, with or without rVV10, it missed over 50 measured formation enthalpies by 0.07 to 0.08 eV per atom and 147 volumes by 2.2% on average. Its competing phases and elements may have used any of our builds."}, "notes": ["A learned potential took the relaxation's first steps, and DFT finished it. No distortion of lower symmetry was looked for, except any that an order of spins or orbitals brings, so the crystal may be unstable against one.", "The values with spin–orbit coupling rest on a further run, with no atom moved and the spins started along c. All the others leave it out. With Pa to Cm we haven't tested the coupling's effect on the formation energy against measurement, and it can differ much between functionals and between programs.", "In our tests the cohesive energies of 22 transition metals missed by 0.4 eV per atom on average, and a compound carries its elements' errors in proportion.", "In our tests the cohesive energies of Th to Cm missed by up to 1 eV per atom.", "A label such as Li1 counts that element's sites, in the structure's order.", "The formation energy is relative to bcc Li, α-Np, bcc V and trigonal Se.", "Our list of phases has no other structure of this formula, so none was compared.", "A partly filled 5f shell has several states in r²SCAN, and a calculation can end in one that is up to 0.1 eV per atom above the lowest, with another gap and another ranking of the magnetic orders. An order of the 5f electrons can distort a crystal far more here than it really does: in our tests it strained a cubic one by 3.5%.", "The moments on neptunium are the spins alone, without the orbital moment, which opposes the spin and is usually as large or larger. The real moments on neptunium, and their order, may be quite different, or they may vanish.", "Neptunium has no stable isotope, so this crystal is radioactive.", "r²SCAN can choose the wrong magnetic order, or give one to a crystal that really has none."], "caution": "Some of these results are doubtful; see the notes after them.", "values": {"formation_energy_eV_per_atom": -1.37, "energy_above_hull_meV_per_atom": 0, "cohesive_energy_eV_per_atom": 4.17, "band_gap_eV": 0.34, "gap_is_direct": true, "least_direct_gap_eV": 0.34, "density_g_per_cm3": 5.67, "volume_Å3_per_atom": 20.33, "magnetic_order": "ferromagnetic", "kind_of_order_is_decided_in_this_method": false, "net_moment_μB_per_formula_unit": 8.0, "formation_energy_with_spin_orbit_eV_per_atom": -1.364, "band_gap_with_spin_orbit_eV": 0.29, "dimensions_of_bonding": 3, "is_polar": false, "nearest_neighbours_Å": {"V–Se": 2.57, "Li–Se": 2.66, "Np–Se": 2.79}, "neighbours": {"Li1 and Li2": "6 Se at 2.66 to 2.87 Å [LiSe₆ octahedron, angles 82 to 97°]", "Np": "6 Se (4 at 2.79 and 2 at 2.84 Å) [NpSe₆ octahedron]", "V": "6 Se at 2.57 to 2.70 Å [VSe₆ octahedron, angles 84 to 96°]", "Se1, Se2 and Se3": "2 V at 2.57 to 2.70 Å, 3 Li at 2.66 to 2.87 Å and 1 Np at 2.79 to 2.84 Å"}, "shortest_distances_of_other_pairs_Å": {"V–V": 3.53, "Li–Li": 3.69, "Np–V": 3.77, "Li–V": 3.83, "Li–Np": 3.87}, "lowest_mixture_of_other_formulas": [{"formula": "LiVSe2", "space_group": "P-3m1", "share_of_atoms": 0.667, "formation_energy_eV_per_atom": -1.172, "structure_is_from": "the Materials Project"}, {"formula": "Np2Se3", "space_group": "Pnma", "share_of_atoms": 0.208, "formation_energy_eV_per_atom": -1.964, "structure_is_by_analogy": true}, {"formula": "Li2Se", "space_group": "Fm-3m", "share_of_atoms": 0.125, "formation_energy_eV_per_atom": -1.429, "structure_is_from": "the Materials Project"}], "energy_above_that_mixture_meV_per_atom": 0}, "structure": {"cell": {"a": 6.578, "b": 6.579, "c": 6.815, "alpha": 71.11, "beta": 81.15, "gamma": 60.97}, "sites": [["Li", "1a", 0, 0, 0], ["Li", "2i", 0.3245, 0.3501, 0.0019], ["Np", "1g", 0, 0.5, 0.5], ["V", "2i", 0.3448, 0.8443, 0.4995], ["Se", "2i", 0.0027, 0.7754, 0.7364], ["Se", "2i", 0.3525, 0.0649, 0.7475], ["Se", "2i", 0.3546, 0.5809, 0.2656]], "relaxed_in": "r²SCAN", "before_relaxation": {"source": "a calculated one from the Alexandria database", "space_group": "C2/m", "cell": {"a": 6.586, "b": 11.406, "c": 6.801, "beta": 109.07}, "sites": [["Li", "2a", 0, 0, 0], ["Li", "4g", 0, 0.3397, 0], ["Np", "2d", 0, 0.5, 0.5], ["V", "4h", 0, 0.1677, 0.5], ["Se", "4i", 0.2226, 0, 0.7391], ["Se", "8j", 0.2409, 0.1789, 0.2612]]}}, "notes_on_the_results": {"notes": ["The hull is built from a list of measured and predicted phases of these elements, in the same method. Most of those were relaxed by a learned potential and then loosely by DFT, which in a few left the potential's cell as it was. Where a further search of such a phase's structure and magnetic order ended lower and lowers the hull, that result counts.", "The crystal's relaxation began in space group C2/m with 12 atoms in the primitive cell, and didn't keep that symmetry.", "Through its 6 Se, each Li shares edges with 6 Li, 2 Np and 4 V, and corners with 2 Np and 4 V. Through its 6 Se, Np shares edges with 6 Li and 6 V, and corners with 6 Li. Through its 6 Se, V shares edges with 6 Li, 3 Np and 3 V, and corners with 6 Li.", "The magnetic order is undecided, since an order that lay near or below parallel spins in rougher runs has no final run on this structure.", "The band gap is direct, at the zone-boundary point k = (0.5, 0, −0.5). Both edges of the gap belong to the majority spin. The conduction bands are as low at a point near k = (−0.25, 0.3, 0.15), to within 0.01 eV. r²SCAN puts the filled 5f levels of neptunium too high and the empty ones too low, so the real gap may be much wider than r²SCAN's. Here k is in the reciprocal axes of the conventional cell.", "Spin–orbit coupling changes the gap by at most a third, and on average narrows the direct gaps by under a third of the least one, so the bands are taken not to be inverted by it."]}, "run_times": {"relaxation_and_ground_state": ["The learned potential PET-OMat, first guess at the structure, which DFT may not use (12 atoms): 10 s on 4 vCPUs (AMD EPYC).", "r²SCAN single point (12 atoms, 36 k-points, spin-polarised): 4.8 min on 4 vCPUs (AMD EPYC).", "r²SCAN single point, 24 runs (spin-polarised): from 15 s (12 atoms, 135 k-points, light settings) to 11 min (24 atoms, 96 k-points) on 16 vCPUs, summing to 44 min.", "r²SCAN single point, 4 runs (24 atoms, spin-polarised): from 5.5 min (90 k-points, light settings) to 11 min (96 k-points) on 32 vCPUs (AMD EPYC), summing to 33 min.", "r²SCAN relaxation, with its SCF unconverged, 3 runs (spin-polarised): from 52 s (12 atoms, 100 k-points) to 7.9 min (24 atoms, 90 k-points) on 16 vCPUs, summing to 15 min.", "r²SCAN relaxation, 7 runs (spin-polarised): from 2.9 min (12 atoms, 180 k-points, 6 steps) to 8.6 min (12 atoms, 100 k-points, 6 steps) on 16 vCPUs (AMD EPYC), summing to 38 min.", "r²SCAN relaxation, 2 runs (24 atoms, spin-polarised): 15 min (48 k-points, 6 steps) and 36 min (90 k-points, 9 steps) on 32 vCPUs (AMD EPYC).", "r²SCAN single point, with its SCF unconverged (24 atoms, 96 k-points, spin-polarised): 8.0 min on 16 vCPUs (AMD EPYC).", "r²SCAN single point with band energies, 4 runs (12 atoms, spin-polarised): from 3.2 min (4×4×4 k-mesh, bands at 18 k-points) to 7.8 min (180 k-points, bands at 303 k-points) on 16 vCPUs, summing to 23 min.", "r²SCAN+SOC single point with band energies, 2 runs (12 atoms, 4×4×4 k-mesh): 4.7 min (bands at 18 k-points) and 11 min (with a search for the band edges over many further k-points) on 16 vCPUs (AMD EPYC).", "Together these used 83 vCPU-hours."]}}